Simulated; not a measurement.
{"formula": "MoNi2Rh2", "space_group": "C2/m", "property": "magnetocrystalline anisotropy and orbital moments", "method": {"name": "r²SCAN with spin–orbit coupling, in the projected form, by second variation, summed by tetrahedra, without the spins' canting", "program": "dft", "known_error": "On 20 ferromagnetic metals in our tests, given their measured structures and orders, it had the measured easy direction for 16 and the anisotropy constant within a factor of two for 10, but another order can reverse its sign. r²SCAN has no unique form for spins that can tilt. On 60 random magnets with small cells, in the DFT code but with smearing, older PAW data and coarser k-meshes, the spin–orbit part in its multicollinear form, which we trust less, differed from the projected form's by a median of 21%, and had the other sign for 6."}, "notes": ["The anisotropy is for 0 K, and includes the dipolar energy. We haven't tested the orbital moments against measurements.", "An element's sites are numbered as they come in the structure."], "caution": "Some of these results are doubtful; see the notes after them.", "values": {"anisotropy_constant_MJ_per_m3": 0.0032, "anisotropy_energy_meV_per_magnetic_atom": 0.0004, "hard_axis": "[0.29 0 1]", "direction_is_clear_of_the_k_point_error": false, "spin_magnetisation_T": 0.17, "orbital_moments_μB": {"spins along b": {"Ni1": 0.023, "Ni2": 0.029, "Rh1": 0.005, "Rh2": 0.014}, "spins along [1 0 −0.27]": {"Ni1": 0.029, "Ni2": 0.024, "Rh1": 0.001, "Rh2": 0.018}}}, "structure": {"cell": {"a": 8.338, "b": 3.644, "c": 8.428, "beta": 90.83}, "sites": [["Mo", "4i", 0.2463, 0, 0.252], ["Ni", "4i", 0.0539, 0, 0.841], ["Ni", "4i", 0.1545, 0, 0.5442], ["Rh", "4i", 0.3517, 0, 0.9492], ["Rh", "4i", 0.4535, 0, 0.6468]], "relaxed_in": "r²SCAN", "starting_structure": "a calculated one from the Alexandria database"}, "ground_state": {"method": "r²SCAN", "program": "dft", "energy_above_hull_meV_per_atom": 82, "magnetic_order": "ferromagnetic", "kind_of_order_is_decided_in_this_method": false}, "notes_on_the_results": {"notes": ["Spin–orbit coupling is added to the collinear state by second variation. In r²SCAN the spin moments within atomic spheres are Mo −0.05, Ni1 0.35, Ni2 0.40, Rh1 0.11, Rh2 0.20 μB. The magnetic atoms are taken to be those of Ni1, Ni2 and Rh2.", "The easiest direction comes out as b. Spins along [1 0 −0.27] cost 0.0004 meV per magnetic atom more, and along [0.29 0 1], the hardest, 0.0378. The barrier between the first two is K = 0.003 MJ/m³, to within about 0.044 from the k-points and how they are summed. K is too near its error, so which direction is easier isn't settled.", "In meV per magnetic atom, the energy along [1 0 −0.27] less that along b is made of −0.0014 from spin–orbit coupling in second variation with smearing, +0.0018 from removing the smearing and +0.0001 from the dipolar fields between the atoms (without a sample's shape). Half the change in each element's spin–orbit energy is Mo −0.0035, Ni +0.0192, Rh −0.0159. That splits what two elements cause together equally between them, and would add up to the first part if second order were exact. The shares leave out what removing the smearing adds, so they are at best a rough guide to which element causes the anisotropy.", "Orbital moments are means over a site's atoms, projected on orthogonalised (Löwdin) atomic orbitals, in second variation, and positive where parallel to the atom's spin.", "The anisotropy field 2|K|/M would be 0.046 T and the hardness 0.37, but no field, magnetic hardness or energy product is given as a value, since K's sign isn't settled.", "The elements' parts nearly cancel, so second variation may be far off a self-consistent result.", "The dipolar part is summed over the spin density of the run without spin–orbit coupling. It leaves out each atom's field on itself, taking an atom to be all the points that lie nearest to it.", "In its projected form, r²SCAN sees the spin density only along the direction that is being tested, so a tilt of the spins away from that direction has no exchange field. Symmetry lets the spins cant when they lie along some of these directions. The projected form leaves out the energy of that canting, which can exceed the whole anisotropy, and reverse its sign.", "The finest k-mesh has 2,880 points. The directions' energies are summed on it by tetrahedra, which have no smearing but converge more slowly with the k-mesh. The density, the spin and orbital moments and the elements' shares have a Gaussian smearing of 0.1 eV. The PAW data and the cutoff, of 528 eV, are the defaults of the DFT code.", "The remaining notes are on the crystal's structure and ground state.", "The magnetic order is undecided, since the lowest states are too close to rank with confidence. DFT often gives a metal weak moments that the real one lacks, so this one's may not be real."]}, "run_times": {"this_property": ["r²SCAN single point (10 atoms, 360 k-points, spin-polarised): 41 s on 8 vCPUs (Intel Xeon).", "NumPy and SciPy, dipolar sum over the spin density: 4 s on 8 vCPUs (Intel Xeon).", "r²SCAN single point with force-theorem magnetic anisotropy, continued from the converged state (10 atoms, 360 k-points, 2,880-point k-mesh for the non-self-consistent bands, spin-polarised): 6.2 min on 8 vCPUs (Intel Xeon).", "Together these used 56 vCPU-minutes."]}}